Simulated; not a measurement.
{"formula": "Pb2Cu(BO3)2", "space_group": "P2_1/c", "property": "phonon spectrum", "method": {"name": "harmonic phonons by finite displacements in r²SCAN", "program": "The DFT code for the forces and phonopy 4.13 for the interpolation, with our own scripts for the force constants and sums", "known_error": "In our tests of r²SCAN on magnetic insulators, mostly with a U, the highest optical frequency at Γ, without any longitudinal shift, was typically 1% from the measured one and at worst 35% (17 crystals), and the entropy, which lacks the spins' part, up to 22% too low (4)."}, "notes": ["The force constants are from frozen waves at 8 distinct wavevectors, on a superlattice that is at least 11 Å across.", "The LO–TO splitting is from Born charges and ε∞ found by perturbation theory with PBEsol+U, on the crystal as relaxed in PBEsol+U, with a U of 7 eV on Cu, so the longitudinal modes and the highest frequency are less sure than the rest.", "The optical frequencies at Γ are without the shift of the longitudinal modes.", "The sums over the modes are given whether or not the crystal survives to each temperature, and leave out anharmonicity, thermal expansion and the spins' part.", "An instability between the calculated wavevectors could be missed, as could a weak one to a uniform strain.", "The Debye temperature is that of a Debye spectrum with the same mean frequency, and can lie far from the usual one, which rests on the sound waves.", "The dispersion's lines are in the reciprocal axes of the conventional cell, and run from Γ up to the wave that doubles the primitive cell. A point with * is interpolated, which is least sure for the lowest branches, and can make a real mode imaginary. At ζ = 0 the longitudinal modes have their shift for that direction.", "Wavevectors q are in the reciprocal axes of the conventional cell.", "The vibrations are calculated without spin–orbit coupling, which can shift them with such heavy atoms.", "The remaining notes are on the crystal's structure and ground state.", "r²SCAN binds monovalent Cu in oxides too weakly against divalent Cu and the metal, by about 0.1 eV for each Cu atom in our test against measurement. So it makes Cu₂O unstable against CuO and Cu, though the real one is stable.", "r²SCAN can choose the wrong magnetic order, or give one to a crystal that really has none."], "caution": "The crystal's structure or ground state is in some doubt; see the notes after the results.", "structure": {"cell": {"a": 5.661, "b": 8.793, "c": 6.187, "beta": 115.07}, "sites": [["Pb", "4e", 0.3077, 0.1081, 0.6636], ["Cu", "2a", 0, 0, 0], ["B", "4e", 0.2343, 0.7485, 0.8426], ["O", "4e", 0.0089, 0.6814, 0.3207], ["O", "4e", 0.2359, 0.5944, 0.7919], ["O", "4e", 0.4703, 0.6777, 0.4139]], "relaxed_in": "r²SCAN", "starting_structure": "a calculated one from the Materials Project"}, "values": {"has_imaginary_modes": false, "highest_frequency_cm-1": 1336, "optical_frequencies_at_gamma_cm-1": [54, 61, 65, 68, 71, 79, 80, 84, 87, 92, 97, 109, 126, 136, 145, 172, 176, 183, 189, 191, 202, 206, 217, 224, 228, 241, 249, 250, 258, 284, 289, 289, 321, 348, 354, 356, 386, 398, 400, 577, 578, 588, 588, 594, 613, 618, 620, 695, 700, 746, 747, 905, 919, 926, 927, 1183, 1184, 1190, 1227, 1251, 1257, 1266, 1299], "highest_longitudinal_frequency_at_gamma_cm-1": 1335, "frequencies_at_zone_boundary_cm-1": {"q = (0, 1/2, 0)": [33, 33, 40, 40, 62, 62, 74, 74, 80, 80, 85, 85, 95, 95, 138, 138, 151, 151, 163, 163, 179, 179, 197, 197, 214, 214, 229, 229, 252, 252, 268, 268, 277, 277, 303, 303, 360, 360, 378, 378, 410, 410, 579, 579, 591, 591, 605, 605, 618, 618, 698, 698, 748, 748, 916, 916, 923, 923, 1187, 1187, 1228, 1228, 1260, 1260, 1293, 1293], "q = (0, 0, 1/2)": [39, 39, 50, 50, 58, 58, 67, 67, 74, 74, 81, 81, 101, 101, 127, 127, 138, 138, 164, 164, 187, 187, 202, 202, 213, 213, 227, 227, 255, 255, 267, 267, 284, 284, 299, 299, 351, 351, 381, 381, 400, 400, 579, 579, 585, 585, 606, 606, 621, 621, 725, 725, 731, 731, 912, 912, 925, 925, 1190, 1190, 1199, 1199, 1261, 1261, 1293, 1293], "q = (1/2, 0, 1/2)": [41, 41, 56, 56, 61, 61, 67, 67, 83, 83, 94, 94, 104, 104, 120, 120, 145, 145, 162, 162, 183, 183, 205, 205, 221, 221, 236, 236, 245, 245, 267, 267, 293, 293, 301, 301, 341, 341, 372, 372, 401, 401, 580, 580, 589, 589, 622, 622, 631, 631, 725, 725, 727, 727, 911, 911, 923, 923, 1180, 1180, 1211, 1211, 1265, 1265, 1303, 1303], "q = (1/2, 0, 0)": [43, 49, 54, 56, 62, 69, 70, 74, 84, 88, 90, 93, 98, 102, 127, 133, 138, 145, 165, 166, 179, 179, 200, 213, 214, 228, 234, 244, 247, 252, 259, 265, 275, 277, 277, 306, 345, 360, 364, 393, 397, 405, 572, 587, 589, 593, 608, 630, 630, 631, 696, 702, 747, 747, 906, 918, 921, 923, 1176, 1185, 1196, 1202, 1256, 1302, 1320, 1326], "q = (0, 1/2, 1/2)": [43, 43, 50, 50, 61, 61, 63, 63, 82, 82, 88, 88, 110, 110, 129, 129, 133, 133, 148, 148, 192, 192, 204, 204, 220, 220, 224, 224, 262, 262, 268, 268, 280, 280, 287, 287, 356, 356, 381, 381, 401, 401, 576, 576, 591, 591, 606, 606, 620, 620, 725, 725, 730, 730, 916, 916, 921, 921, 1186, 1186, 1206, 1206, 1262, 1262, 1293, 1293], "q = (1/2, 1/2, 1/2)": [47, 47, 49, 49, 62, 62, 65, 65, 80, 80, 100, 100, 101, 101, 136, 136, 147, 147, 156, 156, 186, 186, 193, 193, 230, 230, 232, 232, 255, 255, 267, 267, 286, 286, 289, 289, 350, 350, 369, 369, 408, 408, 577, 577, 588, 588, 620, 620, 636, 636, 725, 725, 727, 727, 915, 915, 920, 920, 1191, 1191, 1199, 1199, 1269, 1269, 1302, 1302], "q = (1/2, 1/2, 0)": [50, 50, 52, 52, 69, 69, 77, 77, 80, 80, 91, 91, 105, 105, 127, 127, 146, 146, 159, 159, 187, 187, 211, 211, 222, 222, 233, 233, 242, 242, 268, 268, 275, 275, 294, 294, 348, 348, 384, 384, 397, 397, 578, 578, 586, 586, 622, 622, 634, 634, 699, 699, 747, 747, 913, 913, 921, 921, 1179, 1179, 1197, 1197, 1274, 1274, 1331, 1331]}, "dispersion_cm-1": {"(ζ, 0, 0)": {"ζ = 0": [0, 0, 0, 54, 61, 65, 68, 71, 79, 80, 87, 89, 92, 97, 109, 126, 145, 151, 172, 179, 183, 189, 191, 203, 206, 217, 228, 241, 248, 249, 250, 267, 289, 289, 317, 321, 348, 354, 356, 386, 400, 408, 577, 578, 588, 589, 595, 613, 620, 625, 695, 702, 746, 747, 905, 919, 926, 927, 1183, 1184, 1194, 1227, 1251, 1266, 1299, 1334], "ζ = 1/4*": [29, 30, 54, 58, 60, 68, 70, 74, 75, 78, 89, 90, 92, 109, 113, 128, 148, 149, 166, 167, 187, 192, 202, 206, 215, 219, 230, 236, 242, 252, 260, 263, 278, 282, 298, 312, 348, 358, 360, 390, 399, 406, 573, 582, 588, 591, 603, 622, 626, 628, 696, 702, 747, 747, 905, 918, 924, 925, 1180, 1187, 1188, 1218, 1253, 1292, 1299, 1333], "ζ = 1/2": [43, 49, 54, 56, 62, 69, 70, 74, 84, 88, 90, 93, 98, 102, 127, 133, 138, 145, 165, 166, 179, 179, 200, 213, 214, 228, 234, 244, 247, 252, 259, 265, 275, 277, 277, 306, 345, 360, 364, 393, 397, 405, 572, 587, 589, 593, 608, 630, 630, 631, 696, 702, 747, 747, 906, 918, 921, 923, 1176, 1185, 1196, 1202, 1256, 1302, 1320, 1326]}, "(0, ζ, 0)": {"ζ = 0": [0, 0, 0, 54, 65, 65, 68, 71, 79, 80, 84, 87, 92, 98, 126, 135, 136, 157, 172, 176, 183, 189, 191, 202, 206, 217, 224, 234, 241, 250, 258, 274, 284, 289, 293, 321, 348, 354, 378, 386, 398, 415, 577, 578, 589, 594, 594, 614, 618, 620, 695, 700, 746, 749, 905, 919, 926, 927, 1183, 1190, 1225, 1227, 1257, 1266, 1279, 1299], "ζ = 1/4*": [18, 22, 31, 51, 59, 66, 68, 75, 78, 81, 83, 86, 93, 97, 134, 136, 138, 155, 167, 174, 181, 187, 194, 197, 211, 215, 228, 229, 251, 251, 256, 274, 278, 287, 295, 315, 346, 366, 373, 385, 402, 414, 578, 579, 589, 593, 597, 614, 615, 620, 696, 700, 747, 748, 908, 920, 923, 926, 1184, 1189, 1226, 1228, 1258, 1263, 1284, 1298], "ζ = 1/2": [33, 33, 40, 40, 62, 62, 74, 74, 80, 80, 85, 85, 95, 95, 138, 138, 151, 151, 163, 163, 179, 179, 197, 197, 214, 214, 229, 229, 252, 252, 268, 268, 277, 277, 303, 303, 360, 360, 378, 378, 410, 410, 579, 579, 591, 591, 605, 605, 618, 618, 698, 698, 748, 748, 916, 916, 923, 923, 1187, 1187, 1228, 1228, 1260, 1260, 1293, 1293]}, "(0, 0, ζ)": {"ζ = 0": [0, 0, 0, 54, 61, 65, 68, 71, 79, 80, 87, 89, 97, 109, 125, 126, 140, 145, 172, 183, 184, 189, 191, 206, 217, 220, 228, 241, 243, 249, 250, 258, 289, 289, 291, 321, 354, 356, 363, 386, 400, 418, 577, 578, 588, 589, 594, 613, 619, 620, 695, 717, 746, 747, 905, 919, 926, 927, 1183, 1184, 1199, 1227, 1251, 1260, 1266, 1299], "ζ = 1/4*": [23, 32, 44, 51, 54, 64, 66, 72, 77, 78, 83, 85, 97, 111, 124, 125, 137, 138, 164, 177, 182, 188, 205, 205, 213, 214, 221, 227, 249, 256, 263, 264, 280, 291, 295, 314, 352, 359, 371, 382, 394, 414, 578, 579, 586, 587, 599, 611, 619, 621, 705, 721, 741, 742, 907, 917, 926, 926, 1180, 1187, 1201, 1219, 1256, 1260, 1280, 1296], "ζ = 1/2": [39, 39, 50, 50, 58, 58, 67, 67, 74, 74, 81, 81, 101, 101, 127, 127, 138, 138, 164, 164, 187, 187, 202, 202, 213, 213, 227, 227, 255, 255, 267, 267, 284, 284, 299, 299, 351, 351, 381, 381, 400, 400, 579, 579, 585, 585, 606, 606, 621, 621, 725, 725, 731, 731, 912, 912, 925, 925, 1190, 1190, 1199, 1199, 1261, 1261, 1293, 1293]}}, "density_of_states": {"bin_width_cm-1": 100, "percent_of_modes": [19, 15, 19, 8, 2, 6, 6, 6, 0, 6, 0, 4, 6, 2]}, "mean_frequency_cm-1": 444, "mean_frequency_by_element_cm-1": {"Pb": 78, "Cu": 216, "B": 876, "O": 460}, "debye_temperature_of_the_mean_frequency_K": 852, "widest_gap_cm-1": 249, "branch_groups": [{"branches": 36, "range_cm-1": [0, 321], "kinetic_energy_percent": {"O": 49, "Pb": 33, "Cu": 13}}, {"branches": 6, "range_cm-1": [336, 418], "kinetic_energy_percent": {"O": 70, "Cu": 21}}, {"branches": 8, "range_cm-1": [571, 636], "kinetic_energy_percent": {"O": 89}}, {"branches": 4, "range_cm-1": [695, 749], "kinetic_energy_percent": {"B": 75, "O": 25}}, {"branches": 4, "range_cm-1": [905, 927], "kinetic_energy_percent": {"O": 99}}, {"branches": 4, "range_cm-1": [1176, 1228], "kinetic_energy_percent": {"B": 74, "O": 26}}, {"branches": 4, "range_cm-1": [1251, 1336], "kinetic_energy_percent": {"B": 74, "O": 26}}], "zero_point_energy_meV_per_atom": 82.6, "vibrational_free_energy_meV_per_atom": {"50 K": 82, "100 K": 79, "200 K": 67, "298 K": 47, "600 K": -45, "1000 K": -221}, "vibrational_entropy_J_per_K_mol_atoms": {"50 K": 3.0, "100 K": 7.7, "200 K": 15.9, "298 K": 22.2, "600 K": 36.0, "1000 K": 47.7}, "isochoric_heat_capacity_J_per_K_mol_atoms": {"50 K": 4.8, "100 K": 9.2, "200 K": 14.3, "298 K": 17.3, "600 K": 21.8, "1000 K": 23.6}, "isochoric_specific_heat_at_298_K_J_per_g_K": 0.32, "mean_on_site_force_constant_N_per_m": {"Pb": 101, "Cu": 234, "B": 590, "O": 292}, "rms_displacement_along_one_axis_at_298_K_Å": {"Pb": 0.103, "Cu": 0.089, "B": 0.091, "O": 0.108}, "rms_displacement_along_one_axis_at_0_K_Å": {"Pb": 0.036, "Cu": 0.042, "B": 0.055, "O": 0.062}, "rms_displacement_by_axis_at_298_K_Å": {"Pb": {"a": 0.096, "b": 0.105, "c": 0.106}, "Cu": {"a": 0.093, "b": 0.081, "c": 0.094}, "B": {"a": 0.095, "b": 0.088, "c": 0.093}, "O": {"a": 0.106, "b": 0.098, "c": 0.121}}}, "ground_state": {"method": "r²SCAN", "program": "dft", "energy_above_hull_meV_per_atom": 5, "magnetic_order": "ferromagnetic", "kind_of_order_is_decided_in_this_method": false}, "notes_on_the_results": {"notes": ["The zone's boundary is listed only where a wave doubles the cell. The softest mode there has 76% of its kinetic energy on Pb and 15% on O, and moves the atoms mostly along a.", "The forces are those of its calculated ferromagnetic order at 0 K.", "The remaining notes are on the crystal's structure and ground state.", "The magnetic order is undecided, since the lowest states are too close to rank with confidence.", "The gap depends on the order: in r²SCAN and on the same k-points, another state, with opposed spins and no net moment, has a gap that is 0.26 eV wider.", "Without a U, the gap in r²SCAN of a compound with moments on an open d shell can be several times too narrow."]}, "run_times": {"this_property": ["r²SCAN single point, 159 runs (spin-polarised): from 19 s (22 atoms, 96 k-points) to 93 s (44 atoms, 48 k-points) on 16 vCPUs, summing to 2.6 h.", "PBEsol+U single point, 4 runs (22 atoms, spin-polarised): from 8 s (24 k-points, light settings) to 13 s (40 k-points) on 4 vCPUs (AMD EPYC), summing to 44 s.", "PBEsol+U search for the lowest filling of the orbitals, 2 runs (22 atoms, 12 k-points, spin-polarised, light settings): 10 to 27 s each on 4 vCPUs (AMD EPYC).", "PBEsol+U relaxation, 2 runs (22 atoms, spin-polarised): 20 s (40 k-points, 10 steps) and 69 s (144 k-points, 2 steps) on 16 vCPUs.", "PBEsol+U single point with band energies, 3 runs (22 atoms, 144 k-points, spin-polarised): from 22 s (bands at 96 k-points) to 22 s (bands at 44 k-points) on 16 vCPUs (AMD EPYC), summing to 66 s.", "PBEsol+U DFPT permittivity and Born charges with their ground state (22 atoms, 60 k-points, further k-points of its own for the field's response, spin-polarised): 57 s on 16 vCPUs (AMD EPYC).", "phonopy, phonon spectrum and thermal properties from given force constants (22 atoms): 8 s on 4 vCPUs (AMD EPYC).", "phonopy, phonon density of states from given force constants (22 atoms): 4 s on 4 vCPUs (AMD EPYC).", "phonopy, phonon dispersion from given force constants (22 atoms): 2 s on 4 vCPUs (AMD EPYC).", "Together these used 43 vCPU-hours."]}}